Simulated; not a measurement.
{"formula": "La2MgVO6", "space_group": "R-3", "property": "relaxed structure and formation energy", "method": {"name": "r²SCAN+U (U = 1 eV on V)", "program": "dft", "known_error": "On oxides and halides with a U in our tests, it missed measured formation enthalpies by 0.03 eV per atom and volumes by 1% on average. Its competing phases and elements may have used any of our builds. Put on one zero, their energies agreed within 0.13 meV per atom in nine of ten, but about one magnetic run in fifty ended in another state."}, "notes": ["The hull is built from a list of measured and predicted phases of these elements, in the same method. Most of those were relaxed by a learned potential and then loosely by DFT, which in a few left the potential's cell as it was.", "The energies of the metals with a U, and of O₂, F₂ and Cl₂, each have a shift that is fitted to measured formation enthalpies.", "Through its 9 O, La shares faces with 1 Mg and 1 V, edges with 6 La, 3 Mg and 3 V, and corners with 6 La. Through its 6 O, Mg shares faces with 2 La, edges with 6 La, and corners with 6 V. Through its 6 O, V shares faces with 2 La, edges with 6 La, and corners with 6 Mg.", "The formation energy is relative to double hcp La, hcp Mg, V's fitted energy and O₂'s fitted energy.", "The relaxed crystal is itself among the listed phases, one from the Materials Project.", "In our tests on six oxides and oxyhalides of Ti or V with one d electron, the gap in r²SCAN with a U was 0.1 to 0.7 eV too narrow in three, but about 0.8 too wide in the three whose measured gaps are only 0.1 to 0.2 eV.", "r²SCAN+U can choose the wrong magnetic order, or give one to a crystal that really has none.", "A U can give moments to a compound with one d electron that really has none, as it does the metal SrVO₃, and VO₂, whose ions really pair."], "caution": "Some of these results are doubtful; see the notes after them.", "values": {"formation_energy_eV_per_atom": -3.357, "energy_above_hull_meV_per_atom": 0, "band_gap_eV": 1.19, "gap_is_direct": false, "least_direct_gap_eV": 1.3, "density_g_per_cm3": 6.26, "volume_Å3_per_atom": 11.91, "magnetic_order": "ferromagnetic", "kind_of_order_is_decided_in_this_method": true, "net_moment_μB_per_formula_unit": 1.0, "dimensions_of_bonding": 3, "is_polar": false, "nearest_neighbours_Å": {"V–O": 1.93, "Mg–O": 2.05, "La–O": 2.42}, "neighbours": {"La": "9 O (3 at 2.42, 3 at 2.76 and 3 at 2.77 Å) [3 more O at 3.16 Å]", "Mg": "6 O at 2.05 Å [MgO₆ octahedron]", "V": "6 O at 1.93 Å [VO₆ octahedron]", "O": "1 V at 1.93 Å, 1 Mg at 2.05 Å and 3 La (1 at 2.42, 1 at 2.76 and 1 at 2.77 Å)"}, "shortest_distances_of_other_pairs_Å": {"La–V": 3.31, "La–Mg": 3.32, "La–La": 3.9, "Mg–V": 3.91}, "lowest_mixture_of_other_formulas": [{"formula": "La11V4O26", "space_group": "P-1", "share_of_atoms": 0.586, "formation_energy_eV_per_atom": -3.459, "structure_is_from": "the Materials Project"}, {"formula": "LaVO3", "space_group": "Pnma", "share_of_atoms": 0.214, "formation_energy_eV_per_atom": -3.264}, {"formula": "MgO", "space_group": "Fm-3m", "share_of_atoms": 0.2, "formation_energy_eV_per_atom": -3.047, "structure_is_from": "the Materials Project"}], "energy_above_that_mixture_meV_per_atom": -22}, "structure": {"cell": {"a": 5.574, "c": 13.274}, "sites": [["La", "6c", 0, 0, 0.2503], ["Mg", "3a", 0, 0, 0], ["V", "3b", 0, 0, 0.5], ["O", "18f", 0.01, 0.4384, 0.2475]], "relaxed_in": "r²SCAN+U (U = 1 eV on V)", "before_relaxation": {"source": "a calculated one from the Materials Project", "space_group": "R-3", "cell": {"a": 5.623, "c": 13.399}, "sites": [["La", "6c", 0, 0, 0.251], ["Mg", "3a", 0, 0, 0], ["V", "3b", 0, 0, 0.5], ["O", "18f", 0.0097, 0.433, 0.2479]]}}, "notes_on_the_results": {"notes": ["A learned potential took the relaxation's first steps, and DFT finished it. Its relaxation looked for no distortion of lower symmetry, except any that an order of spins or orbitals brings. A separate calculation of its harmonic phonons, in the same method, gave an imaginary mode. That may mean that the crystal would distort at 0 K, but in a metal or a magnet it can also be only an error of that calculation. These values are for the structure as given.", "Another structure of this formula, one from Alexandria in space group P2_1/c, lies 4 meV per atom below the crystal, which counts as a tie, and has nearly the same volume.", "Occupations of the d shells' natural orbitals, out of 1 for each spin, with U = 1 eV on V: V, majority 0.97, 0.34 × 2, 0.21 × 2 and minority 0.31 × 2, 0.17 × 2, 0.13.", "The electrons with a U may settle in several states, and this is the lowest that a search found in this cell.", "The band gap is indirect, from a point near k = (0.15, 0.19, 1.42) to the zone-boundary point k = (0.5, 0, 0.5). Both edges of the gap belong to the majority spin. The least direct gap within one spin lies at a point near k = (0.33, 0.17, 0.52). Here k is in the reciprocal axes of the conventional cell."]}, "run_times": {"relaxation_and_ground_state": ["r²SCAN+U single point, 8 runs: from 7 s (10 atoms, 80 k-points, spin-polarised) to 13 s (10 atoms, 7×7×7 k-mesh, spin-polarised) on 4 vCPUs (AMD EPYC), summing to 74 s.", "r²SCAN+U single point, 6 runs (spin-polarised): from 8 s (20 atoms, 32 k-points, light settings) to 2.0 min (40 atoms, 128 k-points) on 16 vCPUs (AMD EPYC), summing to 3.3 min.", "r²SCAN+U search for the lowest filling of the orbitals, 2 runs (10 atoms, 3×3×3 k-mesh, spin-polarised, light settings): 6 to 29 s each on 4 vCPUs (AMD EPYC).", "r²SCAN+U relaxation (10 atoms, 80 k-points, spin-polarised, 6 steps): 8 s on 16 vCPUs (AMD EPYC).", "r²SCAN+U single point with band energies, 2 runs (10 atoms, 8×8×8 k-mesh, spin-polarised): 11 s (bands at 56 k-points) and 13 s (bands at 91 k-points) on 16 vCPUs (AMD EPYC).", "Together these used 68 vCPU-minutes."]}}